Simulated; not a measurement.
{"formula": "C14H9N3O3", "space_group": "P2_1", "property": "electric field gradients and quadrupole couplings", "method": {"name": "r²SCAN+rVV10", "program": "dft", "known_error": "In our tests on 74 crystals, 83 quadrupole couplings of various elements lay typically 10% from the measured ones, and within 25% four times in five, though small ones can be far off."}, "notes": ["The gradients are for atoms at rest. Vzz is the tensor's principal value of largest size. A coupling is the size of eQVzz/h, for the isotope's tabulated quadrupole moment Q (Stone, IAEA, INDC(NDS)-0833, 2021). A site's number counts its element's sites in the structure's order.", "Our tests had no ²H, and no ¹⁴N in a molecule. Where water or a CH₃, NH₃ or NH₄ group turns, a measured coupling is an average, and can be far smaller.", "The remaining notes are on the crystal's structure and ground state.", "In a crystal of molecules, the gap in r²SCAN+rVV10 was typically 35 to 45% narrower than by G₀W₀ in our tests."], "caution": "Some of these results are doubtful; see the notes after them.", "structure": {"cell": {"a": 5.874, "b": 5.417, "c": 17.93, "beta": 93.38}, "sites": [["C", "2a", 0.0288, -0.0058, 0.4116], ["C", "2a", 0.0514, 0.1642, 0.3555], ["C", "2a", 0.0729, 0.9872, 0.1712], ["C", "2a", 0.0778, 0.1114, 0.8857], ["C", "2a", 0.0884, 0.302, 0.8341], ["C", "2a", 0.1028, 0.6038, 0.0676], ["C", "2a", 0.1209, 0.8404, 0.6602], ["C", "2a", 0.1624, 0.5, 0.5445], ["C", "2a", 0.2529, 0.9698, 0.1247], ["C", "2a", 0.2701, 0.1534, 0.7303], ["C", "2a", 0.2726, 0.782, 0.0729], ["C", "2a", 0.3144, 0.8463, 0.6159], ["C", "2a", 0.3309, 0.6738, 0.5577], ["C", "2a", 0.4628, 0.1657, 0.6858], ["H", "2a", 0.0592, 0.1405, 0.2093], ["H", "2a", 0.1125, 0.4564, 0.027], ["H", "2a", 0.1597, 0.8556, 0.4227], ["H", "2a", 0.2011, 0.1695, 0.3231], ["H", "2a", 0.1747, 0.3685, 0.4994], ["H", "2a", 0.2086, 0.9703, 0.8885], ["H", "2a", 0.4165, 0.7763, 0.0382], ["H", "2a", 0.4034, 0.7999, 0.3009], ["H", "2a", 0.4773, 0.6816, 0.5236], ["O", "2a", 0.27, 0.3164, 0.7881], ["O", "2a", 0.4325, 0.2982, 0.1849], ["O", "2a", 0.4258, 0.6581, 0.9155], ["N", "2a", 0.1022, 1.0006, 0.7181], ["N", "2a", 0.4314, 0.1552, 0.1321], ["N", "2a", 0.4836, 0.0163, 0.6297]], "relaxed_in": "r²SCAN+rVV10", "starting_structure": "a measured one from the Crystallography Open Database"}, "values": {"sites": {"C1": {"Vzz_1e21_V_per_m2": 3.3, "asymmetry": 0.09}, "C2": {"Vzz_1e21_V_per_m2": 2.69, "asymmetry": 0.33}, "C3": {"Vzz_1e21_V_per_m2": 2.95, "asymmetry": 0.25}, "C4": {"Vzz_1e21_V_per_m2": 3.48, "asymmetry": 0.23}, "C5": {"Vzz_1e21_V_per_m2": -3.61, "asymmetry": 0.53}, "C6": {"Vzz_1e21_V_per_m2": 2.97, "asymmetry": 0.01}, "C7": {"Vzz_1e21_V_per_m2": -2.49, "asymmetry": 0.92}, "C8": {"Vzz_1e21_V_per_m2": 3.06, "asymmetry": 0.11}, "C9": {"Vzz_1e21_V_per_m2": -3.0, "asymmetry": 0.69}, "C10": {"Vzz_1e21_V_per_m2": -3.15, "asymmetry": 0.02}, "C11": {"Vzz_1e21_V_per_m2": 3.21, "asymmetry": 0.28}, "C12": {"Vzz_1e21_V_per_m2": -2.18, "asymmetry": 0.9}, "C13": {"Vzz_1e21_V_per_m2": 2.94, "asymmetry": 0.29}, "C14": {"Vzz_1e21_V_per_m2": 2.49, "asymmetry": 0.45}, "H1": {"Vzz_1e21_V_per_m2": 2.8, "asymmetry": 0.04, "isotope": "2H", "quadrupole_coupling_size_MHz": 0.194, "highest_NQR_line_MHz": 0.147}, "H2": {"Vzz_1e21_V_per_m2": 2.84, "asymmetry": 0.05, "isotope": "2H", "quadrupole_coupling_size_MHz": 0.197, "highest_NQR_line_MHz": 0.15}, "H3": {"Vzz_1e21_V_per_m2": 2.82, "asymmetry": 0.06, "isotope": "2H", "quadrupole_coupling_size_MHz": 0.195, "highest_NQR_line_MHz": 0.149}, "H4": {"Vzz_1e21_V_per_m2": 2.88, "asymmetry": 0.06, "isotope": "2H", "quadrupole_coupling_size_MHz": 0.199, "highest_NQR_line_MHz": 0.152}, "H5": {"Vzz_1e21_V_per_m2": 2.86, "asymmetry": 0.06, "isotope": "2H", "quadrupole_coupling_size_MHz": 0.197, "highest_NQR_line_MHz": 0.151}, "H6": {"Vzz_1e21_V_per_m2": 2.7, "asymmetry": 0.05, "isotope": "2H", "quadrupole_coupling_size_MHz": 0.187, "highest_NQR_line_MHz": 0.142}, "H7": {"Vzz_1e21_V_per_m2": 2.88, "asymmetry": 0.04, "isotope": "2H", "quadrupole_coupling_size_MHz": 0.199, "highest_NQR_line_MHz": 0.151}, "H8": {"Vzz_1e21_V_per_m2": 2.81, "asymmetry": 0.08, "isotope": "2H", "quadrupole_coupling_size_MHz": 0.194, "highest_NQR_line_MHz": 0.149}, "H9": {"Vzz_1e21_V_per_m2": 2.87, "asymmetry": 0.05, "isotope": "2H", "quadrupole_coupling_size_MHz": 0.198, "highest_NQR_line_MHz": 0.151}, "O1": {"Vzz_1e21_V_per_m2": 17.3, "asymmetry": 0.7, "isotope": "17O", "quadrupole_coupling_size_MHz": 10.7, "highest_NQR_line_MHz": 2.99}, "O2": {"Vzz_1e21_V_per_m2": -22.3, "asymmetry": 0.63, "isotope": "17O", "quadrupole_coupling_size_MHz": 13.8, "highest_NQR_line_MHz": 3.89}, "O3": {"Vzz_1e21_V_per_m2": -21.7, "asymmetry": 0.72, "isotope": "17O", "quadrupole_coupling_size_MHz": 13.4, "highest_NQR_line_MHz": 3.73}, "N1": {"Vzz_1e21_V_per_m2": -8.76, "asymmetry": 0.1, "Vzz_axis": "at 55° to its shortest bond (to C)", "isotope": "14N", "quadrupole_coupling_size_MHz": 4.33, "highest_NQR_line_MHz": 3.35}, "N2": {"Vzz_1e21_V_per_m2": -2.54, "asymmetry": 0.08, "Vzz_axis": "at 60° to its shortest bond (to O)", "isotope": "14N", "quadrupole_coupling_size_MHz": 1.26, "highest_NQR_line_MHz": 0.968}, "N3": {"Vzz_1e21_V_per_m2": -10.4, "asymmetry": 0.45, "Vzz_axis": "at 56° to its shortest bond (to C)", "isotope": "14N", "quadrupole_coupling_size_MHz": 5.14, "highest_NQR_line_MHz": 4.44}}}, "ground_state": {"method": "r²SCAN+rVV10", "program": "dft", "energy_above_hull_meV_per_atom": 372, "magnetic_order": "none"}, "notes_on_the_results": {"notes": ["By Löwdin's projections, N1's p orbital along the axis of Vzz holds 1.60 electrons, and the two across it 1.16 each on average; N2's p orbital along the axis of Vzz holds 1.13 electrons, and the two across it 1.06 each on average; N3's p orbital along the axis of Vzz holds 1.62 electrons, and the two across it 1.11 each on average. These counts move charge from anions to cations, so they compare only between sites with like neighbours, and to about 0.03 electron. In our tests such counts followed large changes of a gradient, but not always those of about 10%.", "Where the asymmetry is near 1, Vzz's sign and axis say little."]}, "run_times": {"this_property": ["r²SCAN+rVV10 single point with electric field gradients (58 atoms, 80 k-points): 27 s on 16 vCPUs (AMD EPYC).", "r²SCAN+rVV10 single point (58 atoms, 80 k-points): 44 s on 16 vCPUs (AMD EPYC).", "Together these used 19 vCPU-minutes."]}}